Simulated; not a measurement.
{"material": "amorphous Ta₀.₈Sr₀.₂O₂.₂ on GaN", "family": "amorphous insulators on GaN and silicon carbide", "design": {"channel": "GaN", "host": "Ta", "guest": "Sr", "share": 0.2, "nitrogen": 0}, "what": "one periodic stack of amorphous Ta₀.₈Sr₀.₂O₂.₂ and GaN(0001), with two interfaces", "formula": "Ga120Sr6Ta24H18N120O75", "method": "Quenched from the melt with the learned potential PET-MAD, and partly relaxed in r²SCAN with the channel's inner planes held. The barriers use this stack's line-up, HSE06 edges for the channel, and dielectric-dependent PBE0 edges for the vibrating glass. The channel is two mirrored halves, whose backs are capped with hydrogen and face each other across a gap.", "check_against_measurements": {"summary": "Barriers for holes were compared with 18 photoemission values from three groups, mostly of simple oxides on GaN. A change of insulator within one group's values was 0.63 eV off, against 1.03 eV for predicting no change, but among the metal oxides alone it was hardly better than predicting no change. Barriers for electrons failed the same check (1.6 eV off, no better than no change), and oxynitrides, the interface's own dipole and the other properties are unchecked.", "properties": {"barrier for holes": {"bar": "missed, with an error in a change of 0.63 eV, where 0.5 was allowed and predicting no change gives 1.03", "least_change_taken_as_resolved": "0.65 eV"}}, "failed": {"barrier for electrons": "an error in a change of 1.63 eV, against a bar of 0.50 and 1.60 for predicting no change"}}, "known_limit": "Against 12 measured cases on GaN and SiC, ten of this method's conduction edges were within about 0.8 eV, as often high as low. MgO's was about 3 eV too low, and that of an oxide of Al and Ti 1.5 eV too high. So a change in the barrier for electrons between insulators was no better than predicting none.", "caveats": ["By our own rule, a cell is partly crystallised if its cations' strongest Bragg peak is over half a perfect crystal's. Glassy ones have 0.15 to 0.4 of it, and some lie between.", "The hybrid's gaps of these glasses can miss those of real films by about 2 eV either way. Silica's is 9.9 eV against a measured 8.9 (Afanas'ev and Stesmans, 2000), and MgO's barriers on GaN are 2.3 eV for holes and 0.1 for electrons, against a measured 1.2 and 2.8 (Supardan and colleagues, 2019)."], "against_photoemission": "This very pair wasn't compared. In the check's Ta₂O₅ on GaN, the insulator's conduction edge over the channel's valence edge is 0.78 eV above one group's measured value, and the barrier for holes is 0.44 eV above one group's measured value. This design may miss by another amount.", "quench_ps": 13.8, "partly_crystallised": false, "strongest_bragg_peak_of_the_cations": 0.214, "barriers_ev": {"electrons": 1.795, "holes": 0.951}, "r2scan_gap_at_one_k_point_ev": 2.342, "largest_force_left_ev_angstrom": 0.24, "structure_from_learned_potential": {"lattice_angstrom": [[9.567, 5.524, 0.0], [-9.567, 5.524, 0.0], [0.0, 0.0, 45.488]], "sites_fractional": [["Ga", 0.0027, 0.5019, 0.618], ["Ga", 0.1734, 0.8398, 0.6179], ["Ga", 0.9986, 0.0077, 0.6162], ["Ga", 0.1682, 0.333, 0.6166], ["Ga", 0.3346, 0.669, 0.6153], ["Ga", 0.3276, 0.1653, 0.6168], ["Ga", 0.501, 0.504, 0.6096], ["Ga", 0.669, 0.8405, 0.6188], ["Ga", 0.5039, 0.0067, 0.6133], ["Ga", 0.6679, 0.3397, 0.6156], ["Ga", 0.8429, 0.6832, 0.6209], ["Ga", 0.8367, 0.1697, 0.6184], ["N", 0.1667, 0.6684, 0.6029], ["N", 0.3364, 0.0051, 0.6018], ["N", 0.1671, 0.1692, 0.6009], ["N", 0.3339, 0.503, 0.6019], ["N", 0.5026, 0.8366, 0.6023], ["N", 0.4973, 0.3344, 0.6028], ["N", 0.6703, 0.6717, 0.6041], ["N", 0.8295, 0.0033, 0.6019], ["N", 0.6718, 0.1746, 0.6021], ["N", 0.8365, 0.51, 0.6052], ["N", 0.0079, 0.8426, 0.6033], ["N", 0.0019, 0.3357, 0.6033], ["Ga", 0.1661, 0.6669, 0.56], ["Ga", 0.3327, 0.0001, 0.5594], ["Ga", 0.1663, 0.1665, 0.5592], ["Ga", 0.3314, 0.4998, 0.5587], ["Ga", 0.5012, 0.8336, 0.5596], ["Ga", 0.499, 0.3313, 0.559], ["Ga", 0.67, 0.6698, 0.5599], ["Ga", 0.8329, 0.0009, 0.5598], ["Ga", 0.6685, 0.1677, 0.5595], ["Ga", 0.8348, 0.5026, 0.5609], ["Ga", 0.0016, 0.835, 0.5605], ["Ga", 0.9997, 0.3331, 0.5603], ["N", 0.0, 0.5, 0.5456], ["N", 0.1667, 0.8333, 0.5456], ["N", 0.0, 0.0, 0.5456], ["N", 0.1667, 0.3333, 0.5456], ["N", 0.3333, 0.6667, 0.5456], ["N", 0.3333, 0.1667, 0.5456], ["N", 0.5, 0.5, 0.5456], ["N", 0.6667, 0.8333, 0.5456], ["N", 0.5, 0.0, 0.5456], ["N", 0.6667, 0.3333, 0.5456], ["N", 0.8333, 0.6667, 0.5456], ["N", 0.8333, 0.1667, 0.5456], ["Ga", 0.0, 0.5, 0.5026], ["Ga", 0.1667, 0.8333, 0.5026], ["Ga", 0.0, 0.0, 0.5026], ["Ga", 0.1667, 0.3333, 0.5026], ["Ga", 0.3333, 0.6667, 0.5026], ["Ga", 0.3333, 0.1667, 0.5026], ["Ga", 0.5, 0.5, 0.5026], ["Ga", 0.6667, 0.8333, 0.5026], ["Ga", 0.5, 0.0, 0.5026], ["Ga", 0.6667, 0.3333, 0.5026], ["Ga", 0.8333, 0.6667, 0.5026], ["Ga", 0.8333, 0.1667, 0.5026], ["N", 0.1667, 0.6667, 0.4885], ["N", 0.3333, 1.0, 0.4885], ["N", 0.1667, 0.1667, 0.4885], ["N", 0.3333, 0.5, 0.4885], ["N", 0.5, 0.8333, 0.4885], ["N", 0.5, 0.3333, 0.4885], ["N", 0.6667, 0.6667, 0.4885], ["N", 0.8333, 1.0, 0.4885], ["N", 0.6667, 0.1667, 0.4885], ["N", 0.8333, 0.5, 0.4885], ["N", 0.0, 0.8333, 0.4885], ["N", 1.0, 0.3333, 0.4885], ["Ga", 0.1667, 0.6667, 0.4455], ["Ga", 0.3333, 1.0, 0.4455], ["Ga", 0.1667, 0.1667, 0.4455], ["Ga", 0.3333, 0.5, 0.4455], ["Ga", 0.5, 0.8333, 0.4455], ["Ga", 0.5, 0.3333, 0.4455], ["Ga", 0.6667, 0.6667, 0.4455], ["Ga", 0.8333, 1.0, 0.4455], ["Ga", 0.6667, 0.1667, 0.4455], ["Ga", 0.8333, 0.5, 0.4455], ["Ga", 0.0, 0.8333, 0.4455], ["Ga", 1.0, 0.3333, 0.4455], ["N", 0.0, 0.5, 0.4315], ["N", 0.1667, 0.8333, 0.4315], ["N", 0.0, 0.0, 0.4315], ["N", 0.1667, 0.3333, 0.4315], ["N", 0.3333, 0.6667, 0.4315], ["N", 0.3333, 0.1667, 0.4315], ["N", 0.5, 0.5, 0.4315], ["N", 0.6667, 0.8333, 0.4315], ["N", 0.5, 0.0, 0.4315], ["N", 0.6667, 0.3333, 0.4315], ["N", 0.8333, 0.6667, 0.4315], ["N", 0.8333, 0.1667, 0.4315], ["Ga", 0.0, 0.5, 0.3884], ["Ga", 0.1667, 0.8333, 0.3884], ["Ga", 0.0, 0.0, 0.3884], ["Ga", 0.1667, 0.3333, 0.3884], ["Ga", 0.3333, 0.6667, 0.3884], ["Ga", 0.3333, 0.1667, 0.3884], ["Ga", 0.5, 0.5, 0.3884], ["Ga", 0.6667, 0.8333, 0.3884], ["Ga", 0.5, 0.0, 0.3884], ["Ga", 0.6667, 0.3333, 0.3884], ["Ga", 0.8333, 0.6667, 0.3884], ["Ga", 0.8333, 0.1667, 0.3884], ["N", 0.1667, 0.6667, 0.3744], ["N", 0.3333, 1.0, 0.3744], ["N", 0.1667, 0.1667, 0.3744], ["N", 0.3333, 0.5, 0.3744], ["N", 0.5, 0.8333, 0.3744], ["N", 0.5, 0.3333, 0.3744], ["N", 0.6667, 0.6667, 0.3744], ["N", 0.8333, 1.0, 0.3744], ["N", 0.6667, 0.1667, 0.3744], ["N", 0.8333, 0.5, 0.3744], ["N", 0.0, 0.8333, 0.3744], ["N", 1.0, 0.3333, 0.3744], ["H", 0.3333, 1.0, 0.3519], ["H", 0.1667, 0.1667, 0.3519], ["H", 0.3333, 0.5, 0.3519], ["H", 0.5, 0.8333, 0.3519], ["H", 0.6667, 0.6667, 0.3519], ["H", 0.6667, 0.1667, 0.3519], ["H", 0.8333, 0.5, 0.3519], ["H", 0.0, 0.8333, 0.3519], ["H", 1.0, 0.3333, 0.3519], ["Ga", 0.0099, 0.5052, 0.9982], ["Ga", 0.1675, 0.8357, 0.9987], ["Ga", 0.9956, 0.9974, 0.999], ["Ga", 0.1684, 0.3335, 0.0018], ["Ga", 0.3406, 0.6698, 0.0008], ["Ga", 0.3326, 0.1698, 0.9988], ["Ga", 0.5028, 0.5059, 0.0069], ["Ga", 0.6678, 0.8378, 0.0005], ["Ga", 0.5005, 0.9991, 1.0], ["Ga", 0.6741, 0.3408, 0.9984], ["Ga", 0.8333, 0.6672, 0.0025], ["Ga", 0.8311, 0.1719, 0.9984], ["N", 0.1737, 0.6721, 0.0135], ["N", 0.3336, 0.0037, 0.0128], ["N", 0.164, 0.1628, 0.0138], ["N", 0.3342, 0.5015, 0.016], ["N", 0.5032, 0.8365, 0.0156], ["N", 0.5033, 0.337, 0.013], ["N", 0.6671, 0.6731, 0.0163], ["N", 0.8338, 0.0063, 0.0136], ["N", 0.6635, 0.1701, 0.0136], ["N", 0.8417, 0.5024, 0.0139], ["N", 0.0011, 0.8343, 0.014], ["N", 0.0019, 0.3361, 0.0132], ["Ga", 0.1674, 0.6674, 0.0566], ["Ga", 0.3334, 0.0, 0.0563], ["Ga", 0.166, 0.1653, 0.0568], ["Ga", 0.3324, 0.5006, 0.0585], ["Ga", 0.5007, 0.8339, 0.0575], ["Ga", 0.5006, 0.332, 0.0572], ["Ga", 0.6677, 0.669, 0.0587], ["Ga", 0.8338, 0.0015, 0.0566], ["Ga", 0.6662, 0.1667, 0.0565], ["Ga", 0.8348, 0.4996, 0.0568], ["Ga", 0.0011, 0.8342, 0.0569], ["Ga", 0.9995, 0.3337, 0.0565], ["N", 0.0, 0.5, 0.0712], ["N", 0.1667, 0.8333, 0.0712], ["N", 0.0, 0.0, 0.0712], ["N", 0.1667, 0.3333, 0.0712], ["N", 0.3333, 0.6667, 0.0712], ["N", 0.3333, 0.1667, 0.0712], ["N", 0.5, 0.5, 0.0712], ["N", 0.6667, 0.8333, 0.0712], ["N", 0.5, 0.0, 0.0712], ["N", 0.6667, 0.3333, 0.0712], ["N", 0.8333, 0.6667, 0.0712], ["N", 0.8333, 0.1667, 0.0712], ["Ga", 0.0, 0.5, 0.1142], ["Ga", 0.1667, 0.8333, 0.1142], ["Ga", 0.0, 0.0, 0.1142], ["Ga", 0.1667, 0.3333, 0.1142], ["Ga", 0.3333, 0.6667, 0.1142], ["Ga", 0.3333, 0.1667, 0.1142], ["Ga", 0.5, 0.5, 0.1142], ["Ga", 0.6667, 0.8333, 0.1142], ["Ga", 0.5, 0.0, 0.1142], ["Ga", 0.6667, 0.3333, 0.1142], ["Ga", 0.8333, 0.6667, 0.1142], ["Ga", 0.8333, 0.1667, 0.1142], ["N", 0.1667, 0.6667, 0.1283], ["N", 0.3333, 1.0, 0.1283], ["N", 0.1667, 0.1667, 0.1283], ["N", 0.3333, 0.5, 0.1283], ["N", 0.5, 0.8333, 0.1283], ["N", 0.5, 0.3333, 0.1283], ["N", 0.6667, 0.6667, 0.1283], ["N", 0.8333, 1.0, 0.1283], ["N", 0.6667, 0.1667, 0.1283], ["N", 0.8333, 0.5, 0.1283], ["N", 0.0, 0.8333, 0.1283], ["N", 1.0, 0.3333, 0.1283], ["Ga", 0.1667, 0.6667, 0.1713], ["Ga", 0.3333, 1.0, 0.1713], ["Ga", 0.1667, 0.1667, 0.1713], ["Ga", 0.3333, 0.5, 0.1713], ["Ga", 0.5, 0.8333, 0.1713], ["Ga", 0.5, 0.3333, 0.1713], ["Ga", 0.6667, 0.6667, 0.1713], ["Ga", 0.8333, 1.0, 0.1713], ["Ga", 0.6667, 0.1667, 0.1713], ["Ga", 0.8333, 0.5, 0.1713], ["Ga", 0.0, 0.8333, 0.1713], ["Ga", 1.0, 0.3333, 0.1713], ["N", 0.0, 0.5, 0.1854], ["N", 0.1667, 0.8333, 0.1854], ["N", 0.0, 0.0, 0.1854], ["N", 0.1667, 0.3333, 0.1854], ["N", 0.3333, 0.6667, 0.1854], ["N", 0.3333, 0.1667, 0.1854], ["N", 0.5, 0.5, 0.1854], ["N", 0.6667, 0.8333, 0.1854], ["N", 0.5, 0.0, 0.1854], ["N", 0.6667, 0.3333, 0.1854], ["N", 0.8333, 0.6667, 0.1854], ["N", 0.8333, 0.1667, 0.1854], ["Ga", 0.0, 0.5, 0.2284], ["Ga", 0.1667, 0.8333, 0.2284], ["Ga", 0.0, 0.0, 0.2284], ["Ga", 0.1667, 0.3333, 0.2284], ["Ga", 0.3333, 0.6667, 0.2284], ["Ga", 0.3333, 0.1667, 0.2284], ["Ga", 0.5, 0.5, 0.2284], ["Ga", 0.6667, 0.8333, 0.2284], ["Ga", 0.5, 0.0, 0.2284], ["Ga", 0.6667, 0.3333, 0.2284], ["Ga", 0.8333, 0.6667, 0.2284], ["Ga", 0.8333, 0.1667, 0.2284], ["N", 0.1667, 0.6667, 0.2425], ["N", 0.3333, 1.0, 0.2425], ["N", 0.1667, 0.1667, 0.2425], ["N", 0.3333, 0.5, 0.2425], ["N", 0.5, 0.8333, 0.2425], ["N", 0.5, 0.3333, 0.2425], ["N", 0.6667, 0.6667, 0.2425], ["N", 0.8333, 1.0, 0.2425], ["N", 0.6667, 0.1667, 0.2425], ["N", 0.8333, 0.5, 0.2425], ["N", 0.0, 0.8333, 0.2425], ["N", 1.0, 0.3333, 0.2425], ["H", 0.3333, 1.0, 0.2649], ["H", 0.1667, 0.1667, 0.2649], ["H", 0.3333, 0.5, 0.2649], ["H", 0.5, 0.8333, 0.2649], ["H", 0.6667, 0.6667, 0.2649], ["H", 0.6667, 0.1667, 0.2649], ["H", 0.8333, 0.5, 0.2649], ["H", 0.0, 0.8333, 0.2649], ["H", 1.0, 0.3333, 0.2649], ["O", 0.954, 0.9592, 0.9597], ["O", 0.0579, 0.0913, 0.752], ["Ta", 0.1785, 0.2932, 0.7444], ["O", 0.4139, 0.7773, 0.7535], ["O", 0.7353, 0.6224, 0.8257], ["O", 0.4404, 0.4567, 0.868], ["O", 0.483, 0.9523, 0.9608], ["O", 0.3136, 0.7825, 0.9202], ["Ta", 0.743, 0.2641, 0.928], ["O", 0.0519, 0.5223, 0.7192], ["O", 0.2361, 0.1792, 0.8361], ["O", 0.5577, 0.7211, 0.8382], ["O", 0.382, 0.0031, 0.7591], ["Ta", 0.1564, 0.1634, 0.6785], ["O", 0.921, 0.6277, 0.9237], ["O", 0.2193, 0.8385, 0.6569], ["O", 0.6799, 0.0579, 0.7589], ["O", 0.509, 0.4672, 0.935], ["O", 0.3977, 0.6679, 0.9626], ["O", 0.6952, 0.3704, 0.958], ["O", 0.194, 0.8438, 0.8226], ["O", 0.2907, 0.3148, 0.7745], ["O", 0.811, 0.2004, 0.9598], ["Ta", 0.3736, 0.83, 0.676], ["Ta", 0.768, 0.8069, 0.8135], ["O", 0.3619, 0.6808, 0.6557], ["O", 0.7922, 0.3064, 0.7054], ["O", 0.8778, 0.5347, 0.7862], ["O", 0.9795, 0.2309, 0.8555], ["O", 0.5245, 0.886, 0.7027], ["Ta", 0.8188, 0.8941, 0.9298], ["O", 0.6776, 0.0805, 0.8586], ["O", 0.6012, 0.4476, 0.7738], ["Ta", 0.4207, 0.6177, 0.8651], ["O", 0.2718, 0.2584, 0.7129], ["O", 0.2583, 0.7705, 0.71], ["O", 0.9481, 0.8154, 0.7997], ["O", 0.9793, 0.0588, 0.6536], ["O", 0.8778, 0.7481, 0.6585], ["Sr", 0.4418, 0.8192, 0.8062], ["O", 0.6276, 0.3159, 0.6559], ["O", 0.2014, 0.3769, 0.909], ["O", 0.6941, 0.8527, 0.6584], ["O", 0.2972, 0.2102, 0.9008], ["Ta", 0.5878, 0.1682, 0.8405], ["Ta", 0.6489, 0.1873, 0.6771], ["O", 0.0431, 0.9726, 0.6963], ["Ta", 0.7195, 0.5431, 0.9297], ["O", 0.5266, 0.1184, 0.7092], ["O", 0.8876, 0.2707, 0.9013], ["O", 0.2159, 0.4783, 0.8529], ["O", 0.4761, 0.6881, 0.9023], ["O", 0.693, 0.9479, 0.9093], ["Sr", 0.0254, 0.7394, 0.6993], ["O", 0.7624, 0.7277, 0.711], ["O", 0.3357, 0.1879, 0.958], ["O", 0.046, 0.2615, 0.7027], ["O", 0.1939, 0.327, 0.6554], ["Ta", 0.6958, 0.4574, 0.8063], ["O", 0.0631, 0.5398, 0.9583], ["O", 0.0137, 0.5956, 0.8353], ["O", 0.0933, 0.5644, 0.8914], ["O", 0.8201, 0.9941, 0.7175], ["O", 0.3383, 0.7458, 0.8561], ["Ta", 0.0384, 0.7076, 0.7952], ["O", 0.1035, 0.7518, 0.7561], ["Ta", 0.486, 0.8139, 0.9361], ["O", 0.7485, 0.3131, 0.8194], ["O", 0.6685, 0.8458, 0.9594], ["Ta", 0.0813, 0.3876, 0.8838], ["Sr", 0.5524, 0.6024, 0.7429], ["O", 0.9879, 0.2737, 0.7608], ["Ta", 0.8363, 0.8769, 0.6856], ["O", 0.8117, 0.9279, 0.8485], ["Sr", 0.9971, 0.3801, 0.8095], ["Ta", 0.8301, 0.0638, 0.875], ["Ta", 0.1626, 0.7338, 0.8581], ["Ta", 0.3761, 0.2614, 0.8612], ["O", 0.1541, 0.828, 0.9579], ["O", 0.5859, 0.1174, 0.9169], ["O", 0.2641, 0.5035, 0.7393], ["Ta", 0.3229, 0.327, 0.9347], ["O", 0.5381, 0.3261, 0.8328], ["O", 0.9454, 0.0309, 0.9023], ["O", 0.2188, 0.3503, 0.9636], ["O", 0.0104, 0.4924, 0.6585], ["O", 0.6386, 0.7521, 0.7844], ["Sr", 0.3368, 0.0218, 0.9206], ["Ta", 0.975, 0.3766, 0.6917], ["O", 0.2825, 0.136, 0.6561], ["O", 0.8164, 0.2004, 0.6584], ["Ta", 0.8734, 0.0754, 0.7555], ["O", 0.8518, 0.9934, 0.7924], ["O", 0.1374, 0.8216, 0.89], ["Ta", 0.5092, 0.981, 0.7389], ["O", 0.1745, 0.6137, 0.787], ["O", 0.7516, 0.719, 0.9118], ["O", 0.7643, 0.6357, 0.9659], ["Sr", 0.2416, 0.0758, 0.7878], ["O", 0.5128, 0.0114, 0.6546], ["Ta", 0.2188, 0.6472, 0.746], ["O", 0.44, 0.128, 0.8688], ["O", 0.7097, 0.4001, 0.9042], ["O", 0.4878, 0.051, 0.8124], ["Ta", 0.1051, 0.6796, 0.9304]]}, "structure_after_r2scan": {"lattice_angstrom": [[9.567, 5.524, 0.0], [-9.567, 5.524, 0.0], [0.0, 0.0, 45.488]], "sites_fractional": [["Ga", 0.999, 0.4985, 0.6178], ["Ga", 0.1695, 0.836, 0.6174], ["Ga", 0.9941, 0.0019, 0.6164], ["Ga", 0.1576, 0.3279, 0.6189], ["Ga", 0.332, 0.6663, 0.6154], ["Ga", 0.3224, 0.1632, 0.6178], ["Ga", 0.4988, 0.501, 0.6103], ["Ga", 0.6663, 0.8349, 0.6193], ["Ga", 0.5, 0.0036, 0.6141], ["Ga", 0.6652, 0.3352, 0.6165], ["Ga", 0.8393, 0.6752, 0.6193], ["Ga", 0.8312, 0.1658, 0.6169], ["N", 0.1646, 0.6657, 0.6027], ["N", 0.3328, 0.0042, 0.6023], ["N", 0.1617, 0.1681, 0.602], ["N", 0.3282, 0.4961, 0.6035], ["N", 0.5008, 0.834, 0.6026], ["N", 0.4945, 0.3308, 0.6036], ["N", 0.6677, 0.6679, 0.6035], ["N", 0.8262, 0.9986, 0.6021], ["N", 0.6669, 0.1708, 0.6019], ["N", 0.8326, 0.504, 0.6043], ["N", 0.0043, 0.8387, 0.603], ["N", 0.9971, 0.3327, 0.6026], ["Ga", 0.1657, 0.6666, 0.56], ["Ga", 0.3325, 0.0004, 0.5597], ["Ga", 0.1656, 0.1669, 0.5599], ["Ga", 0.3303, 0.4986, 0.5594], ["Ga", 0.5013, 0.8337, 0.5599], ["Ga", 0.4989, 0.3309, 0.5595], ["Ga", 0.6693, 0.6692, 0.5598], ["Ga", 0.8323, 0.0001, 0.5599], ["Ga", 0.6676, 0.1673, 0.5595], ["Ga", 0.834, 0.5013, 0.5607], ["Ga", 0.0013, 0.8346, 0.5603], ["Ga", 0.9996, 0.3331, 0.5601], ["N", 0.0, 0.5, 0.5456], ["N", 0.1667, 0.8333, 0.5456], ["N", 0.0, 0.0, 0.5456], ["N", 0.1667, 0.3333, 0.5456], ["N", 0.3333, 0.6667, 0.5456], ["N", 0.3333, 0.1667, 0.5456], ["N", 0.5, 0.5, 0.5456], ["N", 0.6667, 0.8333, 0.5456], ["N", 0.5, 0.0, 0.5456], ["N", 0.6667, 0.3333, 0.5456], ["N", 0.8333, 0.6667, 0.5456], ["N", 0.8333, 0.1667, 0.5456], ["Ga", 0.0, 0.5, 0.5026], ["Ga", 0.1667, 0.8333, 0.5026], ["Ga", 0.0, 0.0, 0.5026], ["Ga", 0.1667, 0.3333, 0.5026], ["Ga", 0.3333, 0.6667, 0.5026], ["Ga", 0.3333, 0.1667, 0.5026], ["Ga", 0.5, 0.5, 0.5026], ["Ga", 0.6667, 0.8333, 0.5026], ["Ga", 0.5, 0.0, 0.5026], ["Ga", 0.6667, 0.3333, 0.5026], ["Ga", 0.8333, 0.6667, 0.5026], ["Ga", 0.8333, 0.1667, 0.5026], ["N", 0.1667, 0.6667, 0.4885], ["N", 0.3333, 1.0, 0.4885], ["N", 0.1667, 0.1667, 0.4885], ["N", 0.3333, 0.5, 0.4885], ["N", 0.5, 0.8333, 0.4885], ["N", 0.5, 0.3333, 0.4885], ["N", 0.6667, 0.6667, 0.4885], ["N", 0.8333, 1.0, 0.4885], ["N", 0.6667, 0.1667, 0.4885], ["N", 0.8333, 0.5, 0.4885], ["N", 0.0, 0.8333, 0.4885], ["N", 1.0, 0.3333, 0.4885], ["Ga", 0.1667, 0.6667, 0.4455], ["Ga", 0.3333, 1.0, 0.4455], ["Ga", 0.1667, 0.1667, 0.4455], ["Ga", 0.3333, 0.5, 0.4455], ["Ga", 0.5, 0.8333, 0.4455], ["Ga", 0.5, 0.3333, 0.4455], ["Ga", 0.6667, 0.6667, 0.4455], ["Ga", 0.8333, 1.0, 0.4455], ["Ga", 0.6667, 0.1667, 0.4455], ["Ga", 0.8333, 0.5, 0.4455], ["Ga", 0.0, 0.8333, 0.4455], ["Ga", 1.0, 0.3333, 0.4455], ["N", 0.0, 0.5, 0.4315], ["N", 0.1667, 0.8333, 0.4315], ["N", 0.0, 0.0, 0.4315], ["N", 0.1667, 0.3333, 0.4315], ["N", 0.3333, 0.6667, 0.4315], ["N", 0.3333, 0.1667, 0.4315], ["N", 0.5, 0.5, 0.4315], ["N", 0.6667, 0.8333, 0.4315], ["N", 0.5, 0.0, 0.4315], ["N", 0.6667, 0.3333, 0.4315], ["N", 0.8333, 0.6667, 0.4315], ["N", 0.8333, 0.1667, 0.4315], ["Ga", 0.0, 0.5, 0.3884], ["Ga", 0.1667, 0.8333, 0.3884], ["Ga", 0.0, 0.0, 0.3884], ["Ga", 0.1667, 0.3333, 0.3884], ["Ga", 0.3333, 0.6667, 0.3884], ["Ga", 0.3333, 0.1667, 0.3884], ["Ga", 0.5, 0.5, 0.3884], ["Ga", 0.6667, 0.8333, 0.3884], ["Ga", 0.5, 0.0, 0.3884], ["Ga", 0.6667, 0.3333, 0.3884], ["Ga", 0.8333, 0.6667, 0.3884], ["Ga", 0.8333, 0.1667, 0.3884], ["N", 0.1667, 0.6667, 0.3744], ["N", 0.3333, 1.0, 0.3744], ["N", 0.1667, 0.1667, 0.3744], ["N", 0.3333, 0.5, 0.3744], ["N", 0.5, 0.8333, 0.3744], ["N", 0.5, 0.3333, 0.3744], ["N", 0.6667, 0.6667, 0.3744], ["N", 0.8333, 1.0, 0.3744], ["N", 0.6667, 0.1667, 0.3744], ["N", 0.8333, 0.5, 0.3744], ["N", 0.0, 0.8333, 0.3744], ["N", 1.0, 0.3333, 0.3744], ["H", 0.3333, 1.0, 0.3519], ["H", 0.1667, 0.1667, 0.3519], ["H", 0.3333, 0.5, 0.3519], ["H", 0.5, 0.8333, 0.3519], ["H", 0.6667, 0.6667, 0.3519], ["H", 0.6667, 0.1667, 0.3519], ["H", 0.8333, 0.5, 0.3519], ["H", 0.0, 0.8333, 0.3519], ["H", 1.0, 0.3333, 0.3519], ["Ga", 0.0102, 0.5022, 0.9982], ["Ga", 0.1658, 0.8301, 0.9981], ["Ga", 0.9974, 0.9974, 0.0], ["Ga", 0.1672, 0.3295, 0.0028], ["Ga", 0.3405, 0.6643, 0.0006], ["Ga", 0.3329, 0.1643, 0.0012], ["Ga", 0.5019, 0.4987, 0.9977], ["Ga", 0.667, 0.8326, 0.0018], ["Ga", 0.5005, 0.9932, 0.9998], ["Ga", 0.6731, 0.3365, 1.0], ["Ga", 0.8355, 0.6697, 0.0006], ["Ga", 0.8307, 0.1667, 0.9992], ["N", 0.174, 0.6685, 0.0134], ["N", 0.3332, 0.9965, 0.0129], ["N", 0.1647, 0.1603, 0.015], ["N", 0.3373, 0.4966, 0.0146], ["N", 0.5023, 0.8315, 0.0158], ["N", 0.5034, 0.3341, 0.0132], ["N", 0.6646, 0.6629, 0.0141], ["N", 0.833, 0.0022, 0.0143], ["N", 0.6632, 0.1655, 0.0138], ["N", 0.8425, 0.5041, 0.0132], ["N", 0.0029, 0.8331, 0.0141], ["N", 0.0002, 0.3328, 0.0135], ["Ga", 0.1677, 0.6673, 0.0565], ["Ga", 0.3331, 0.9988, 0.0564], ["Ga", 0.1659, 0.1651, 0.0575], ["Ga", 0.335, 0.5003, 0.0572], ["Ga", 0.5002, 0.8333, 0.0577], ["Ga", 0.5008, 0.3344, 0.0565], ["Ga", 0.6655, 0.6654, 0.057], ["Ga", 0.8335, 0.0009, 0.057], ["Ga", 0.6658, 0.1662, 0.0567], ["Ga", 0.8353, 0.5009, 0.0565], ["Ga", 0.0009, 0.8336, 0.0568], ["Ga", 0.9994, 0.3335, 0.0567], ["N", 0.0, 0.5, 0.0712], ["N", 0.1667, 0.8333, 0.0712], ["N", 0.0, 0.0, 0.0712], ["N", 0.1667, 0.3333, 0.0712], ["N", 0.3333, 0.6667, 0.0712], ["N", 0.3333, 0.1667, 0.0712], ["N", 0.5, 0.5, 0.0712], ["N", 0.6667, 0.8333, 0.0712], ["N", 0.5, 0.0, 0.0712], ["N", 0.6667, 0.3333, 0.0712], ["N", 0.8333, 0.6667, 0.0712], ["N", 0.8333, 0.1667, 0.0712], ["Ga", 0.0, 0.5, 0.1142], ["Ga", 0.1667, 0.8333, 0.1142], ["Ga", 0.0, 0.0, 0.1142], ["Ga", 0.1667, 0.3333, 0.1142], ["Ga", 0.3333, 0.6667, 0.1142], ["Ga", 0.3333, 0.1667, 0.1142], ["Ga", 0.5, 0.5, 0.1142], ["Ga", 0.6667, 0.8333, 0.1142], ["Ga", 0.5, 0.0, 0.1142], ["Ga", 0.6667, 0.3333, 0.1142], ["Ga", 0.8333, 0.6667, 0.1142], ["Ga", 0.8333, 0.1667, 0.1142], ["N", 0.1667, 0.6667, 0.1283], ["N", 0.3333, 1.0, 0.1283], ["N", 0.1667, 0.1667, 0.1283], ["N", 0.3333, 0.5, 0.1283], ["N", 0.5, 0.8333, 0.1283], ["N", 0.5, 0.3333, 0.1283], ["N", 0.6667, 0.6667, 0.1283], ["N", 0.8333, 1.0, 0.1283], ["N", 0.6667, 0.1667, 0.1283], ["N", 0.8333, 0.5, 0.1283], ["N", 0.0, 0.8333, 0.1283], ["N", 1.0, 0.3333, 0.1283], ["Ga", 0.1667, 0.6667, 0.1713], ["Ga", 0.3333, 1.0, 0.1713], ["Ga", 0.1667, 0.1667, 0.1713], ["Ga", 0.3333, 0.5, 0.1713], ["Ga", 0.5, 0.8333, 0.1713], ["Ga", 0.5, 0.3333, 0.1713], ["Ga", 0.6667, 0.6667, 0.1713], ["Ga", 0.8333, 1.0, 0.1713], ["Ga", 0.6667, 0.1667, 0.1713], ["Ga", 0.8333, 0.5, 0.1713], ["Ga", 0.0, 0.8333, 0.1713], ["Ga", 1.0, 0.3333, 0.1713], ["N", 0.0, 0.5, 0.1854], ["N", 0.1667, 0.8333, 0.1854], ["N", 0.0, 0.0, 0.1854], ["N", 0.1667, 0.3333, 0.1854], ["N", 0.3333, 0.6667, 0.1854], ["N", 0.3333, 0.1667, 0.1854], ["N", 0.5, 0.5, 0.1854], ["N", 0.6667, 0.8333, 0.1854], ["N", 0.5, 0.0, 0.1854], ["N", 0.6667, 0.3333, 0.1854], ["N", 0.8333, 0.6667, 0.1854], ["N", 0.8333, 0.1667, 0.1854], ["Ga", 0.0, 0.5, 0.2284], ["Ga", 0.1667, 0.8333, 0.2284], ["Ga", 0.0, 0.0, 0.2284], ["Ga", 0.1667, 0.3333, 0.2284], ["Ga", 0.3333, 0.6667, 0.2284], ["Ga", 0.3333, 0.1667, 0.2284], ["Ga", 0.5, 0.5, 0.2284], ["Ga", 0.6667, 0.8333, 0.2284], ["Ga", 0.5, 0.0, 0.2284], ["Ga", 0.6667, 0.3333, 0.2284], ["Ga", 0.8333, 0.6667, 0.2284], ["Ga", 0.8333, 0.1667, 0.2284], ["N", 0.1667, 0.6667, 0.2425], ["N", 0.3333, 1.0, 0.2425], ["N", 0.1667, 0.1667, 0.2425], ["N", 0.3333, 0.5, 0.2425], ["N", 0.5, 0.8333, 0.2425], ["N", 0.5, 0.3333, 0.2425], ["N", 0.6667, 0.6667, 0.2425], ["N", 0.8333, 1.0, 0.2425], ["N", 0.6667, 0.1667, 0.2425], ["N", 0.8333, 0.5, 0.2425], ["N", 0.0, 0.8333, 0.2425], ["N", 1.0, 0.3333, 0.2425], ["H", 0.3333, 1.0, 0.2649], ["H", 0.1667, 0.1667, 0.2649], ["H", 0.3333, 0.5, 0.2649], ["H", 0.5, 0.8333, 0.2649], ["H", 0.6667, 0.6667, 0.2649], ["H", 0.6667, 0.1667, 0.2649], ["H", 0.8333, 0.5, 0.2649], ["H", 0.0, 0.8333, 0.2649], ["H", 1.0, 0.3333, 0.2649], ["O", 0.9583, 0.9702, 0.9608], ["O", 0.0504, 0.0569, 0.7553], ["Ta", 0.1673, 0.2607, 0.7478], ["O", 0.4021, 0.7656, 0.7515], ["O", 0.7105, 0.5585, 0.8248], ["O", 0.4449, 0.4335, 0.8667], ["O", 0.4865, 0.9433, 0.9607], ["O", 0.3181, 0.7733, 0.9207], ["Ta", 0.7433, 0.2541, 0.9293], ["O", 0.0701, 0.4839, 0.7147], ["O", 0.2311, 0.1515, 0.8422], ["O", 0.5555, 0.6886, 0.8384], ["O", 0.3794, 0.9949, 0.7594], ["Ta", 0.1278, 0.1268, 0.6827], ["O", 0.9146, 0.5891, 0.9216], ["O", 0.2143, 0.8359, 0.6564], ["O", 0.6819, 0.044, 0.7588], ["O", 0.5079, 0.4648, 0.9535], ["O", 0.3994, 0.6604, 0.9626], ["O", 0.7061, 0.3711, 0.9598], ["O", 0.1761, 0.8103, 0.8212], ["O", 0.288, 0.2862, 0.7768], ["O", 0.8066, 0.187, 0.9603], ["Ta", 0.3624, 0.8216, 0.6759], ["Ta", 0.7424, 0.7414, 0.8119], ["O", 0.3599, 0.6768, 0.6556], ["O", 0.8111, 0.292, 0.7032], ["O", 0.8748, 0.4807, 0.7889], ["O", 0.9692, 0.1832, 0.8641], ["O", 0.5175, 0.8917, 0.7023], ["Ta", 0.8166, 0.8502, 0.9348], ["O", 0.6755, 0.0261, 0.8608], ["O", 0.596, 0.3706, 0.7728], ["Ta", 0.413, 0.587, 0.8653], ["O", 0.2607, 0.2323, 0.7148], ["O", 0.2447, 0.7408, 0.7083], ["O", 0.9195, 0.7518, 0.7975], ["O", 0.9658, 0.0229, 0.6552], ["O", 0.8732, 0.7218, 0.6578], ["Sr", 0.4367, 0.7649, 0.8032], ["O", 0.6377, 0.3132, 0.6571], ["O", 0.2083, 0.3578, 0.9104], ["O", 0.6835, 0.8216, 0.659], ["O", 0.3327, 0.2158, 0.905], ["Ta", 0.5803, 0.1109, 0.8441], ["Ta", 0.6533, 0.1802, 0.6784], ["O", 0.0351, 0.9395, 0.6977], ["Ta", 0.7259, 0.5289, 0.9295], ["O", 0.5402, 0.1283, 0.7119], ["O", 0.8984, 0.301, 0.9045], ["O", 0.2068, 0.4417, 0.8535], ["O", 0.4619, 0.6605, 0.9024], ["O", 0.6964, 0.9097, 0.911], ["Sr", 0.0015, 0.6774, 0.6972], ["O", 0.7465, 0.6777, 0.7091], ["O", 0.3308, 0.1707, 0.9604], ["O", 0.0234, 0.2075, 0.7069], ["O", 0.1273, 0.3079, 0.6591], ["Ta", 0.6876, 0.3963, 0.8065], ["O", 0.0687, 0.5317, 0.9586], ["O", 0.0131, 0.5632, 0.8365], ["O", 0.1146, 0.5534, 0.892], ["O", 0.8055, 0.9434, 0.7193], ["O", 0.3326, 0.7131, 0.8536], ["Ta", 0.03, 0.6637, 0.7943], ["O", 0.0804, 0.6949, 0.7538], ["Ta", 0.4924, 0.8045, 0.9357], ["O", 0.7418, 0.2607, 0.8237], ["O", 0.666, 0.8323, 0.961], ["Ta", 0.0811, 0.3624, 0.8864], ["Sr", 0.5317, 0.5115, 0.7429], ["O", 0.9835, 0.2376, 0.7649], ["Ta", 0.8215, 0.8342, 0.6859], ["O", 0.817, 0.8753, 0.8463], ["Sr", 0.9963, 0.346, 0.8124], ["Ta", 0.8255, 0.9959, 0.875], ["Ta", 0.1605, 0.7085, 0.8578], ["Ta", 0.385, 0.2367, 0.8634], ["O", 0.1475, 0.8113, 0.957], ["O", 0.5979, 0.0995, 0.9157], ["O", 0.2663, 0.4741, 0.7425], ["Ta", 0.3293, 0.3187, 0.9393], ["O", 0.5229, 0.2676, 0.8317], ["O", 0.9358, 0.9593, 0.9026], ["O", 0.2014, 0.3237, 0.964], ["O", 0.0023, 0.4833, 0.6578], ["O", 0.6088, 0.674, 0.7832], ["Sr", 0.3417, 0.0085, 0.9225], ["Ta", 0.9889, 0.3434, 0.6859], ["O", 0.2701, 0.1487, 0.6566], ["O", 0.8152, 0.1813, 0.6572], ["Ta", 0.8635, 0.0353, 0.756], ["O", 0.8124, 0.9267, 0.7896], ["O", 0.1341, 0.796, 0.8901], ["Ta", 0.5102, 0.9768, 0.7397], ["O", 0.1733, 0.5839, 0.7865], ["O", 0.7219, 0.675, 0.9101], ["O", 0.8082, 0.6839, 0.961], ["Sr", 0.2578, 0.0601, 0.7934], ["O", 0.5078, 0.0091, 0.655], ["Ta", 0.2152, 0.6172, 0.7445], ["O", 0.4327, 0.0879, 0.8709], ["O", 0.6681, 0.3721, 0.9057], ["O", 0.4831, 0.9935, 0.8157], ["Ta", 0.11, 0.665, 0.9292]]}, "definitions": "The barrier for holes is the channel's valence edge less the insulator's, and that for electrons is the insulator's conduction edge less the channel's. By our own rule, the glass's valence edge passes over one filled level for every 20 anions, which in oxides usually puts it 0.2 to 0.7 eV under the highest, and with nitrogen can put it further. Its conduction edge passes over up to as many empty levels that are spread over fewer than ten atoms.", "run_times": ["r²SCAN and HSE06 on the channel's crystal (4 atoms): 11 s on 16 vCPUs (Intel Xeon).", "melt, quench and vibrations of the glass with PET-MAD, 6 runs (96 atoms): 1,939 to 2,238 s each on 4 vCPUs (AMD EPYC).", "r²SCAN relaxation of the glass in the DFT code, 6 runs (96 atoms): 175 to 608 s each on 16 vCPUs (AMD EPYC, Intel Xeon).", "levels of the glass in the DFT code, once with HSE06 and twice with dielectric-dependent PBE0, 6 runs (96 atoms): 215 to 542 s each on 16 vCPUs (AMD EPYC, Intel Xeon).", "melt and quench of the insulator on the channel with PET-MAD, 10 runs (273 atoms): 1,073 to 4,986 s each on 16 vCPUs (AMD EPYC).", "r²SCAN relaxation of the stack in the DFT code, 10 runs (363 atoms): 387 to 642 s each on 16 vCPUs (AMD EPYC, Intel Xeon)."]}